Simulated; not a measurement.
{"formula": "BaWO4", "space_group": "I4_1/a", "property": "how the gap and the moments change with volume and pressure", "method": {"name": "a calculation under pressure, starting from the crystal as relaxed in rVV10", "program": "VASP 6.6.1", "run_in": "rVV10", "as_run": ["VASP calculated the response to pressure, in rVV10."], "in_general": "The crystal is held at 2% less and more volume, or 1% if its gap is narrow, with its shape and atoms relaxed, in the ground state's own method and magnetic order. The gap is that method's own, and not a hybrid's. No slope counts where the two sides differ widely, as when another band edge or spin state takes over. Our DFT code or VASP gives each cell's forces, stress, moments and levels. Our DFT code relaxes the atoms, and our own scripts do so for VASP, whose stress they correct for its cutoff. They also choose the cells and take differences."}, "values": {"gap's_slope_with_the_logarithm_of_the_volume_in_eV": -0.05, "gap's_slope_with_pressure_in_meV_per_GPa": 0.7, "least_direct_gap's_slope_with_the_logarithm_of_the_volume_in_eV": -0.41, "growth_of_the_moments_for_1%_more_volume_in_%": null, "bulk_modulus_under_hydrostatic_pressure_in_GPa": 65}, "structure": {"origin_choice": 2, "cell": {"a": 5.667, "c": 12.723}, "sites": [["Ba", "4a", 0, 0.25, 0.125], ["W", "4b", 0, 0.25, 0.625], ["O", "16f", 0.1284, 0.0182, 0.7044]], "relaxed_in": "rVV10", "starting_structure": "a calculated one from the Materials Project"}, "notes_on_the_results": {"notes": ["VASP calculated the response to pressure, in rVV10.", "Under pressure: with 2% less and more volume (steps of 0.02 in ln V), and the shape and atoms relaxed, the pressure changes by +1.35 and −1.24 GPa, which is a bulk modulus of 64.8 GPa. Each 1% of volume changes a by 0.28% and c by 0.45%.", "The rVV10 gap changes by 0 meV when squeezed and by −2 meV when stretched, so dE/d ln V is −0.05 eV and dE/dP is 0.7 meV per GPa.", "The least direct gap changes by +9 meV when squeezed and by −7 meV when stretched, so its dE/d ln V is −0.41 eV and its dE/dP is 6.3 meV per GPa."]}, "run_times": {"this_calculation": ["The learned potential PET-OMat, finite-difference Hessian to precondition DFT's relaxation, 5 runs (12 atoms): 10 to 11 s each on 4 vCPUs (AMD EPYC), summing to 51 s.", "VASP, rVV10 relaxation in a fixed cell, 5 runs (12 atoms, 200 k-points): from 2.6 min to 4.3 min (both of those: 2 steps) on 16 vCPUs, summing to 17 min.", "VASP, rVV10 single point with band energies, 3 runs (12 atoms, 4×4×4 k-mesh, bands at 44 k-points): 1.9 to 2.2 min each on 16 vCPUs (AMD EPYC), summing to 6.1 min.", "Together these used 6.2 vCPU-hours."]}}